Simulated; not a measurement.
{"formula": "CaHf4Ir5", "space_group": "P4/mmm", "property": "Mössbauer parameters", "of": {"nucleus": "193Ir"}, "method": {"name": "r²SCAN", "program": "dft", "known_error": "These runs use's own PAW data, which differ from the ground state's."}, "notes": ["Spin–orbit coupling is left out, which can move the gradients at and beside Hf and Ir. In our tests it moved some heavy elements' by next to nothing, and Bi's in Bi₂Se₃ by over half."], "caution": "Some of these results are doubtful; see the notes after them.", "structure": {"cell": {"a": 3.248, "c": 17.204}, "sites": [["Ca", "1a", 0, 0, 0], ["Hf", "2g", 0, 0, 0.2093], ["Hf", "2g", 0, 0, 0.4044], ["Ir", "1d", 0.5, 0.5, 0.5], ["Ir", "2h", 0.5, 0.5, 0.1264], ["Ir", "2h", 0.5, 0.5, 0.313]], "relaxed_in": "r²SCAN", "starting_structure": "a calculated one from the Alexandria database"}, "values": {"sites": {"Ir1": {"isomer_shift_mm_per_s": 1.3, "quadrupole_splitting_mm_per_s": -0.53, "Vzz_1e21_V_per_m2": -3.45, "asymmetry": 0, "Vzz_axis": "along c"}, "Ir2": {"isomer_shift_mm_per_s": 1.22, "quadrupole_splitting_mm_per_s": -0.88, "Vzz_1e21_V_per_m2": -5.72, "asymmetry": 0, "Vzz_axis": "along c"}, "Ir3": {"isomer_shift_mm_per_s": 1.22, "quadrupole_splitting_mm_per_s": -0.77, "Vzz_1e21_V_per_m2": -4.97, "asymmetry": 0, "Vzz_axis": "along c"}}, "mean_isomer_shift_mm_per_s": 1.24}, "ground_state": {"method": "r²SCAN", "program": "dft", "energy_above_hull_meV_per_atom": 45, "magnetic_order": "none"}, "notes_on_the_results": {"notes": ["The parameters are for atoms at rest. Velocities are for the γ ray of 73 keV. The splitting has the sign of eQVzz, for the ground level's tabulated quadrupole moment Q of +751 mb (Stone, IAEA, INDC(NDS)-0833, 2021). A site's number counts its element's sites in the structure's order.", "At Ir1, a coarser mesh of k-points changes the quadrupole splitting by 0.06 mm/s.", "At Ir3, a coarser mesh of k-points changes the quadrupole splitting by 0.04 mm/s.", "By Löwdin's projections in the DFT code, Ir1's d orbitals hold 8.02 electrons, and dxy + dx²−y² − (dxz + dyz)/2 − dz² is +0.03, with z along the axis of Vzz; Ir2's d orbitals hold 8.08 electrons, and dxy + dx²−y² − (dxz + dyz)/2 − dz² is −0.19, with z along the axis of Vzz; Ir3's d orbitals hold 8.03 electrons, and dxy + dx²−y² − (dxz + dyz)/2 − dz² is −0.01, with z along the axis of Vzz. These counts move charge from anions to cations, so they compare only between sites with like neighbours, and to about 0.03 electron. A positive imbalance makes Vzz more positive, but uneven p orbitals, which aren't counted, often outweigh it.", "The isomer shift is against Ir metal, from the density at the nucleus by a straight line that is fitted to the measured shifts of 7 sites. So few sites make the known error itself unsure, and five of them are complex ions, which we calculated in salts of our own choice."]}, "run_times": {"this_property": ["r²SCAN single point with electric field gradients (10 atoms, 2,166 k-points): 69 s on 4 vCPUs (Intel Xeon).", "r²SCAN single point with electric field gradients on a coarser k-mesh as a check (10 atoms, 1,024 k-points): 2.4 min on 4 vCPUs (Intel Xeon).", "r²SCAN single point (10 atoms, 484 k-points): 55 s on 4 vCPUs (Intel Xeon).", "Together these used 18 vCPU-minutes."]}}